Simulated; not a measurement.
{"formula": "Lu2Ti2O7", "space_group": "Fd-3m", "property": "quasiparticle band gap", "method": {"name": "G₀W₀ from r²SCAN with the DFT code's correction for the incomplete basis and the self-energy's off-diagonal terms, without phonons or spin–orbit coupling, but for the values that name the coupling", "program": "The DFT code, with the basis correction and the off-diagonal terms from", "known_error": "In our tests on 28 compounds of Ti, V or Cr, G₀W₀ from r²SCAN with the basis correction and the self-energy's diagonal alone missed 9 measured band gaps by 0.3 eV on average (by 6% in the median) and by 0.9 at worst, and was too wide in 7 and too narrow in 2. It lay from 0.27 eV below to 2.61 eV above the 19 measured optical gaps, which excitons can lower, and differed from them by 32% in the median. Spin–orbit coupling was included in 24 of those tests. This record also has the off-diagonal terms, which usually narrow the gaps of Lu's oxides. With them, we have no test against measurement on like compounds."}, "notes": ["For the gap with spin–orbit coupling, each band edge is moved as the coupling moves it in r²SCAN.", "r²SCAN puts lutetium's filled 4f level too high, so the change that the coupling makes there may be far too large.", "Excitons absorb light below this gap: by some tens of meV in a covalent semiconductor, by up to several tenths of an eV in an oxide, and by 1 to 4 eV where molecular ions or separate groups, such as NO₂⁻ or VO₄³⁻, hold them.", "The remaining notes are on the crystal's structure and ground state.", "A real form can lie above another if it is made at high pressure or temperature. DFT can also misrank two forms, as r²SCAN puts rutile above anatase, and hcp Co above bcc."], "structure": {"origin_choice": 2, "cell": {"a": 9.999}, "sites": [["Lu", "16c", 0, 0, 0], ["Ti", "16d", 0.5, 0.5, 0.5], ["O", "8a", 0.125, 0.125, 0.125], ["O", "48f", 0.4179, 0.125, 0.125]], "relaxed_in": "r²SCAN", "starting_structure": "a calculated one from the Materials Project"}, "values": {"band_gap_eV": 4.36, "gap_type": "indirect", "valence_top_at": "X", "conduction_bottom_at": "Γ", "least_direct_gap_eV": 4.45, "least_direct_gap_at": "Γ", "numerical_error_eV": 0.25, "quasiparticle_weight_at_valence_top": 0.75, "quasiparticle_weight_at_conduction_bottom": 0.75, "gap_between_the_same_states_in_r²SCAN_eV": 3.07, "gap_between_the_same_states_with_bare_exchange_eV": null, "band_gap_with_spin_orbit_eV": 4.34, "least_direct_gap_with_spin_orbit_eV": 4.42}, "ground_state": {"method": "r²SCAN", "program": "dft", "energy_above_hull_meV_per_atom": 19, "band_gap_eV": 3.07, "magnetic_order": "none"}, "notes_on_the_results": {"notes": ["On 27 k-points, with the screening and the empty bands cut off at 100 eV, G₀W₀'s gap is an unconverged 4.43 eV between the two states that form the edges with the basis correction, but before the bands mix. Extrapolating the mesh, from 8 and 27 points, changes that by 0.00 eV. The DFT code's own correction for the incomplete basis, taken from two further runs on that finer mesh, one without it and one with it and with the program's own choice of bands and screening cutoff, changes it by +0.02 eV. The self-energy's off-diagonal terms, which let the bands mix, are from one more run on that mesh, and change the gap by −0.10 eV. An edge lies between the mesh's points, where the correction is interpolated. The numerical error is about ±0.25 eV, mostly from the basis. The basis's share of that error isn't measured for this crystal, but is taken as 40% of the correction, and at least 0.25 eV. That of the mixing isn't estimated, and is left out.", "An edge lies at a k-point that only the coarser mesh has, so the gap with bare exchange isn't given.", "Where r²SCAN mixes Lu's filled 4f levels into the valence top, the off-diagonal terms can undo part of that and raise the top, though no second code has checked by how much.", "The weights Z, the gaps between the same states and any remark on the bands' order are for the states before they mix.", "The compact d and f levels of Lu and Ti converge very slowly with the basis in GW, so where they form a band edge, the gap rests on the DFT code's correction for that basis, and may be off by a few tenths of an eV. Its accuracy isn't established for Lu and Ti, where the error may be larger.", "Spin–orbit coupling changes r²SCAN's gap by under 0.02 eV.", "The quasiparticle equation is linearised, but for the off-diagonal terms' effect, which is the difference between its roots with and without them. The weights Z are from the runs without the basis correction.", "The DFT code gives the quasiparticle levels and their correction for the basis, and our own scripts extrapolate them in k-points and interpolate them onto a denser mesh of k-points.", "The remaining notes are on the crystal's structure and ground state.", "The crystal lies 19 meV per atom above another structure of this formula, one built by analogy with a form of Tb₂Ti₂O₇, in space group P2_1."]}, "run_times": {"this_property": ["G₀W₀@r²SCAN quasiparticle energies with their ground state, 2 runs (22 atoms, 684 bands, 100 eV screening cutoff): 32 s (2×2×2 k-mesh) and 63 s (3×3×3 k-mesh) on 4 vCPUs (Intel Xeon).", "r²SCAN single point with band energies (22 atoms, 4×4×4 k-mesh, bands at 3 k-points): 13 s on 4 vCPUs (Intel Xeon).", "G₀W₀@r²SCAN quasiparticle energies without the basis correction, with their ground state (22 atoms, 3×3×3 k-mesh, 684 bands, 100 eV screening cutoff): 47 s on 4 vCPUs (Intel Xeon).", "G₀W₀@r²SCAN quasiparticle energies with the basis correction, with their ground state (22 atoms, 3×3×3 k-mesh, 537 bands, 101 eV screening cutoff): 59 s on 4 vCPUs (Intel Xeon).", "G₀W₀@r²SCAN quasiparticle energies with the basis correction and off-diagonal terms, with their ground state (22 atoms, 3×3×3 k-mesh, 537 bands, 101 eV screening cutoff): 3.6 min on 4 vCPUs (Intel Xeon).", "r²SCAN+SOC single point with band energies (22 atoms, 4×4×4 k-mesh, with a search for the band edges over many further k-points): 16 s on 16 vCPUs (AMD EPYC).", "Together these used 33 vCPU-minutes."]}}